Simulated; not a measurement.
{"formula": "Sr2TiSi2O8", "space_group": "P4bm", "property": "elastic stiffness", "method": {"name": "r²SCAN, from the stresses under small strains with the atoms relaxed, at 0 K", "program": "dft", "known_error": "In our tests of r²SCAN on semiconductors and insulators without moments, the bulk modulus was typically 6% from the measured one (167 crystals), and the shear modulus 4%, mostly too high (57)."}, "notes": ["The remaining notes are on the crystal's structure and ground state.", "In a wide-gap oxide of Ti, V, Nb, Ta, Mo or W, the gap in r²SCAN is typically 0 to 15% below the measured edge of absorption, by our tests."], "caution": "Some of these results are doubtful; see the notes after them.", "structure": {"cell": {"a": 8.422, "c": 5.007}, "sites": [["Sr", "4c", 0.1728, 0.6728, 0], ["Ti", "2a", 0, 0, 0.4409], ["Si", "4c", 0.3706, 0.8706, 0.4674], ["O", "2a", 0, 0, 0.778], ["O", "2b", 0.5, 0, 0.3442], ["O", "4c", 0.3717, 0.8717, 0.7848], ["O", "8d", 0.0795, 0.2061, 0.3232]], "relaxed_in": "r²SCAN", "starting_structure": "a calculated one from the Materials Project"}, "values": {"bulk_modulus_GPa": null, "shear_modulus_GPa": null, "young_modulus_GPa": null, "poisson_ratio": null, "elastically_stable": null, "elastic_constants_GPa": null, "density_g_per_cm3": 3.81}, "ground_state": {"method": "r²SCAN", "program": "dft", "energy_above_hull_meV_per_atom": 36, "magnetic_order": "none"}, "notes_on_the_results": {"notes": ["A strain of about 1% moves atoms by up to 0.22 Å, too far for the stresses to be taken as linear in it, so there are no reliable elastic constants. The crystal is very soft along that motion, or unstable. Atoms of the site Sr move furthest, one of them roughly along [110], under the strain ε₂ = −1%, ε₅ = +1.5% (x along a and y in the plane of a and b).", "A linear fit to the stresses all the same gives, in GPa, C₁₁ = 185, C₁₂ = 108, C₁₃ = 45.9, C₃₃ = 114, C₄₄ = −32.3, C₆₆ = 74.0 (atoms relaxed under strains of about 1%, x along a and y in the plane of a and b). By those the crystal would be mechanically unstable. These numbers may be far off, and don't count as results."]}, "run_times": {"this_property": ["r²SCAN relaxation in a fixed cell for the elastic constants, 4 runs (26 atoms, 54 k-points): from 21 s (5 steps) to 41 s (8 steps) on 16 vCPUs (AMD EPYC), summing to 2.2 min."]}}